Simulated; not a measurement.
{"series": "Capture at the levels of F_O–F_i in crystalline InGaZnO₄, with Ga and Zn ordered in rows", "what_changes": "the charge", "about": "These values are gathered from the members' own records, and the series may have further members that aren't given here. A pair of members is compared in the methods that have both. The methods disagree on it if two put it in opposite orders, each by more than any stated margin, and it's otherwise too close to tell if one is within that margin. Signs are counted likewise. A percentage is null where the mean size is within the margin. Agreement between methods doesn't show that they're right.", "quantities": [{"quantity": "the level above the valence band, in eV", "methods_and_checks": ["DFT, in supercells of 120 to 224 sites, with the screened hybrid HSE06, r²SCAN with 1/ε∞ of exact exchange (DD-r²SCAN), the middle-range hybrid HISS and plain r²SCAN. Each has its own band edges and its own curves, along the line between the two charges' minima. A small v is a vacancy. HSE06's levels passed their lab check, missing 55 measured ones, mostly in Si, Ge and GaN, by 0.13 eV on average (10% of the gap), while HISS's and r²SCAN's failed it. HSE06's differences within a host missed by 0.14 eV, nearly their own mean size, its only three in oxides were about 0.4 eV too shallow, and no gate oxide or silicon nitride was checked."], "members": [{"member": "(+2/+1)", "note": "It lies on site 1 of O's 4 kinds (2 Ga and 2 Zn at a mean 1.99 Å in the crystal). Its own record has further notes.", "HSE06": 0.14, "HISS": 0.64}, {"member": "(+1/0)", "note": "It lies on site 1 of O's 4 kinds (2 Ga and 2 Zn at a mean 1.99 Å in the crystal). It's outside the gap in r²SCAN.", "HSE06": 0.5, "DD-r²SCAN": 1.07, "HISS": 0.91}]}, {"quantity": "the mean of the two charges' relaxation energies, in eV", "methods_and_checks": ["DFT, in supercells of 120 to 224 sites, with the screened hybrid HSE06, r²SCAN with 1/ε∞ of exact exchange (DD-r²SCAN), the middle-range hybrid HISS and plain r²SCAN. Each has its own band edges and its own curves, along the line between the two charges' minima. A small v is a vacancy. These missed their lab check: 20 in HSE06, mostly in GaN, were too large by 0.17 eV on average (53% of their mean), as an offset and not a factor, though changes within a host were good to 28%."], "members": [{"member": "(+2/+1)", "note": "It lies on site 1 of O's 4 kinds (2 Ga and 2 Zn at a mean 1.99 Å in the crystal). Its own record has further notes. HSE06's, DD-r²SCAN's and HISS's rest on an extended curve.", "HSE06": 1.15, "DD-r²SCAN": 1.28, "HISS": 1.37}, {"member": "(+1/0)", "note": "It lies on site 1 of O's 4 kinds (2 Ga and 2 Zn at a mean 1.99 Å in the crystal). HSE06's and DD-r²SCAN's rest on an extended curve.", "HSE06": 1.3, "DD-r²SCAN": 1.46, "HISS": 1.54}], "agreement": {"margin": 0.03, "all methods": {"on_each_member's_sign": {"disagree": 0}, "on_each_pair's_order": {"disagree": 0}}, "DD-r²SCAN against HSE06": {"on_each_member's_sign": {"disagree": 0}, "on_each_pair's_order": {"disagree": 0}, "mean_difference": 0.145, "mean_absolute_difference_as_percent_of_the_mean_size": 11.8, "mean_absolute_difference_in_changes_between_members_as_percent_of_their_mean_size": 20.0}, "HISS against HSE06": {"on_each_member's_sign": {"disagree": 0}, "on_each_pair's_order": {"disagree": 0}, "mean_difference": 0.23, "mean_absolute_difference_as_percent_of_the_mean_size": 18.8, "mean_absolute_difference_in_changes_between_members_as_percent_of_their_mean_size": 13.3}}}, {"quantity": "the classical barrier to capturing an electron, in eV, where the level is in the gap and the curves give one under 2.5", "methods_and_checks": ["DFT, in supercells of 120 to 224 sites, with the screened hybrid HSE06, r²SCAN with 1/ε∞ of exact exchange (DD-r²SCAN), the middle-range hybrid HISS and plain r²SCAN. Each has its own band edges and its own curves, along the line between the two charges' minima. A small v is a vacancy. These missed their lab check: half of 16 in HSE06 were 0.12 to 2.3 eV where the measured activation energy is under 0.09, so a high one doesn't show that the real capture is slow."], "members": [{"member": "(+2/+1)", "note": "It lies on site 1 of O's 4 kinds (2 Ga and 2 Zn at a mean 1.99 Å in the crystal). Its own record has further notes. HSE06's, DD-r²SCAN's and HISS's rest on an extended curve."}, {"member": "(+1/0)", "note": "It lies on site 1 of O's 4 kinds (2 Ga and 2 Zn at a mean 1.99 Å in the crystal)."}]}, {"quantity": "the classical barrier to capturing a hole, in eV, where the level is in the gap and the curves give one under 2.5", "methods_and_checks": ["DFT, in supercells of 120 to 224 sites, with the screened hybrid HSE06, r²SCAN with 1/ε∞ of exact exchange (DD-r²SCAN), the middle-range hybrid HISS and plain r²SCAN. Each has its own band edges and its own curves, along the line between the two charges' minima. A small v is a vacancy. These missed their lab check: half of 16 in HSE06 were 0.12 to 2.3 eV where the measured activation energy is under 0.09, so a high one doesn't show that the real capture is slow."], "members": [{"member": "(+2/+1)", "note": "It lies on site 1 of O's 4 kinds (2 Ga and 2 Zn at a mean 1.99 Å in the crystal). Its own record has further notes. HSE06's and DD-r²SCAN's rest on an extended curve.", "DD-r²SCAN": 0.05}, {"member": "(+1/0)", "note": "It lies on site 1 of O's 4 kinds (2 Ga and 2 Zn at a mean 1.99 Å in the crystal). HSE06's and DD-r²SCAN's rest on an extended curve.", "HSE06": 0.09, "DD-r²SCAN": 0.0, "HISS": 0.04}]}]}